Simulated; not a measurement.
{"formula": "CsTl2InCl6", "space_group": "R-3", "property": "relaxed structure and formation energy", "method": {"name": "r²SCAN+rVV10", "program": "our DFT code"}, "notes": ["A learned potential took the relaxation's first steps, and DFT finished it. No distortion of lower symmetry was looked for, except any that an order of spins or orbitals brings, so the crystal may be unstable against one.", "The values with spin–orbit coupling rest on a further run, with no atom moved. All the others leave it out. In our tests on six compounds, our DFT code and VASP differed by 0.01 eV per atom on average in the coupling's effect on the formation energy.", "The hull is built from a list of measured and predicted phases of these elements, in the same method. Most of those were relaxed by a learned potential and then loosely by DFT, which in a few left the potential's cell as it was.", "Without spin–orbit coupling, which lowers free atoms of Tl, Pb, Bi and Po, the cohesive energy is too high.", "The formation energy is relative to bcc Cs, hcp Tl, fcc In and Cl₂ molecules.", "Our list of phases has no other structure of this formula, so none was compared.", "Without spin–orbit coupling, the gap in r²SCAN+rVV10 of a halide of Tl or Pb is typically about 10% too narrow."], "caution": "Some of these results are doubtful; see the notes after them.", "values": {"formation_energy_eV_per_atom": -1.542, "energy_above_hull_meV_per_atom": 60, "cohesive_energy_eV_per_atom": 3.14, "band_gap_eV": 4.1, "gap_is_direct": false, "least_direct_gap_eV": 4.18, "density_g_per_cm3": 4.35, "volume_Å3_per_atom": 33.19, "magnetic_order": "none", "formation_energy_with_spin_orbit_eV_per_atom": -1.505, "band_gap_with_spin_orbit_eV": 4.01, "least_direct_gap_with_spin_orbit_eV": 4.01, "dimensions_of_bonding": 3, "is_polar": false, "nearest_neighbours_Å": {"In–Cl": 2.52, "Tl–Cl": 3.17, "Cs–Cl": 3.35}, "neighbours": {"Cs": "6 Cl at 3.35 Å", "Tl": "6 Cl (3 at 3.17 and 3 at 3.26 Å)", "In": "6 Cl at 2.52 Å [InCl₆ octahedron]", "Cl": "1 In at 2.52 Å, 2 Tl at 3.17 and 3.26 Å and 1 Cs at 3.35 Å"}, "shortest_distances_of_other_pairs_Å": {"Tl–In": 3.9}, "lowest_mixture_of_other_formulas": [{"formula": "Cs3In2Cl9", "space_group": "R-3c", "share_of_atoms": 0.467, "formation_energy_eV_per_atom": -1.942, "structure_is_from": "the Materials Project"}, {"formula": "Tl3InCl6", "space_group": "P4_2/m", "share_of_atoms": 0.333, "formation_energy_eV_per_atom": -1.358, "structure_is_by_analogy": true}, {"formula": "TlCl", "space_group": "Pm-3m", "share_of_atoms": 0.2, "formation_energy_eV_per_atom": -1.214, "structure_is_from": "the Materials Project"}], "energy_above_that_mixture_meV_per_atom": 60}, "structure": {"cell": {"a": 8.24, "c": 16.93}, "sites": [["Cs", "3a", 0, 0, 0], ["Tl", "6c", 0, 0, 0.2698], ["In", "3b", 0, 0, 0.5], ["Cl", "18f", 0.0161, 0.2562, 0.5872]], "relaxed_in": "r²SCAN+rVV10", "before_relaxation": {"source": "a calculated one from the Alexandria database", "space_group": "R3", "cell": {"a": 7.913, "c": 20.25}, "sites": [["Cs", "3a", 0, 0, 0], ["Tl", "3a", 0, 0, 0.2057], ["Tl", "3a", 0, 0, 0.7183], ["In", "3a", 0, 0, 0.5137], ["Cl", "9b", 0.0752, 0.3843, 0.1123], ["Cl", "9b", 0.08, 0.6729, 0.2602]]}}, "notes_on_the_results": {"notes": ["The crystal's relaxation moved far from the starting structure.", "The crystal's relaxation began in space group R3 with 10 atoms in the primitive cell, and ended within 0.03 Å of the higher symmetry of space group R-3.", "Through its 6 Cl, Tl shares a face with 1 In, edges with 3 Tl, and corners with 3 In. Through its 6 Cl, In shares faces with 2 Tl, and corners with 6 Tl. That count leaves out Cs.", "No moments survive from a start with parallel spins.", "The band gap is indirect, from the zone-boundary point k = (0, 0, 1.5) to the zone-boundary point k = (0, 0.5, 1). The least direct gap lies at the zone-boundary point k = (0, 0, 1.5). Here k is in the reciprocal axes of the conventional cell."], "on_the_method": {"known_error": "On compounds with a large volume per atom in our tests, it missed measured formation enthalpies by 0.06 eV per atom and volumes by 1.7% on average. Its competing phases and elements may have used any of our builds. Put on one zero, their energies agreed within 0.13 meV per atom in nine of ten, but about one magnetic run in fifty ended in another state."}}, "run_times": {"relaxation_and_ground_state": ["The learned potential PET-MAD, first guess at the structure, which DFT may not use (10 atoms): 13 s on 4 vCPUs (Intel Xeon).", "Our DFT code, r²SCAN+rVV10 single point, 2 runs (10 atoms, 3×3×3 k-mesh): 13 s and 30 s (spin-polarised) on 4 vCPUs (Intel Xeon).", "Our DFT code, r²SCAN+rVV10 relaxation, 2 runs (10 atoms, 3×3×3 k-mesh): 12 s (2 steps) and 38 s (11 steps) on 4 vCPUs (Intel Xeon).", "Our DFT code, r²SCAN+rVV10 relaxation (10 atoms, 5×5×5 k-mesh, 2 steps): 7 s on 16 vCPUs (Intel Xeon).", "Our DFT code, r²SCAN+rVV10 single point with band energies (10 atoms, 3×3×3 k-mesh, bands at 48 k-points): 7 s on 16 vCPUs (Intel Xeon).", "Our DFT code, r²SCAN+rVV10 single point with band energies (10 atoms, 3×3×3 k-mesh, bands at 25 k-points): 26 s on 4 vCPUs (Intel Xeon).", "Our DFT code, r²SCAN+rVV10+SOC single point with band energies (10 atoms, 3×3×3 k-mesh, bands at 10 k-points): 10 s on 16 vCPUs (Intel Xeon).", "Together these used 15 vCPU-minutes."]}}